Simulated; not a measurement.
{"formula": "Rb2Ag2ZrTeS3", "space_group": "P1", "property": "relaxed structure and formation energy", "method": {"name": "r²SCAN+rVV10", "program": "dft"}, "notes": ["A learned potential took the relaxation's first steps, and DFT finished it. No distortion of lower symmetry was looked for, except any that an order of spins or orbitals brings, so the crystal may be unstable against one.", "The values with spin–orbit coupling rest on a further run, with no atom moved. All the others leave it out.", "The hull is built from a list of measured and predicted phases of these elements, in the same method. Most of those were relaxed by a learned potential and then loosely by DFT, which in a few left the potential's cell as it was.", "In our tests the cohesive energies of 22 transition metals missed by 0.4 eV per atom on average, and a compound carries its elements' errors in proportion.", "A label such as Rb1 counts that element's sites, in the structure's order.", "Our list of phases has no other structure of this formula, so none was compared.", "r²SCAN+rVV10 puts Cu's and Ag's filled d levels too high, so such a compound's gap is typically 0.6 to 1.1 eV too narrow, and can close."], "structure": {"cell": {"a": 6.136, "b": 6.143, "c": 7.509, "alpha": 66.44, "beta": 87.8, "gamma": 88.42}, "sites": [["Rb", "1a", 0, 0, 0], ["Rb", "1a", 0.4615, 0.527, -0.0012], ["Ag", "1a", 0.2434, 0.4823, 0.5274], ["Ag", "1a", 0.7697, 1.0001, 0.5274], ["Zr", "1a", 0.7458, 0.4987, 0.5269], ["Te", "1a", 0.4875, 0.8797, 0.2983], ["S", "1a", 0.52, 0.1728, 0.7325], ["S", "1a", 0.9611, 0.6116, 0.7402], ["S", "1a", 0.9798, 0.3773, 0.3163]], "relaxed_in": "r²SCAN+rVV10", "before_relaxation": {"source": "a calculated one from the Open Quantum Materials Database", "space_group": "P1", "cell": {"a": 6.238, "b": 6.254, "c": 7.682, "alpha": 66.75, "beta": 88.64, "gamma": 88.59}, "sites": [["Rb", "1a", 0, 0, 0], ["Rb", "1a", 0.4797, 0.5034, 0.0015], ["Ag", "1a", 0.2423, 0.4802, 0.5219], ["Ag", "1a", 0.7572, 0.9927, 0.5236], ["Zr", "1a", 0.7457, 0.4918, 0.5214], ["Te", "1a", 0.4903, 0.8648, 0.2886], ["S", "1a", 0.5211, 0.174, 0.723], ["S", "1a", 0.96, 0.6094, 0.7293], ["S", "1a", 0.9746, 0.3643, 0.3207]]}}, "values": {"formation_energy_eV_per_atom": -1.109, "energy_above_hull_meV_per_atom": 83, "cohesive_energy_eV_per_atom": 3.97, "band_gap_eV": 2.3, "gap_is_direct": false, "least_direct_gap_eV": 2.47, "density_g_per_cm3": 4.49, "volume_Å3_per_atom": 28.8, "magnetic_order": "none", "formation_energy_with_spin_orbit_eV_per_atom": -1.107, "band_gap_with_spin_orbit_eV": 2.24, "least_direct_gap_with_spin_orbit_eV": 2.46, "dimensions_of_bonding": 3, "is_polar": true, "nearest_neighbours_Å": {"Zr–S": 2.41, "Ag–S": 2.56, "Zr–Te": 2.78, "Rb–S": 3.48}, "neighbours": {"Rb1": "6 S at 3.48 to 3.92 Å, 2 Te at 3.69 and 3.70 Å and 2 Ag at 3.87 and 3.88 Å [RbS₆Te₂ cube]", "Rb2": "6 S at 3.50 to 3.91 Å and 2 Te at 3.70 and 3.71 Å [RbS₆Te₂ cube]", "Ag1 and Ag2": "3 S at 2.56 to 2.63 Å, 1 Te at 2.79 to 2.80 Å and 2 Zr at 3.05 to 3.09 Å [AgS₃Te tetrahedron, angles 99 to 123°]", "Zr": "3 S (2 at 2.41 and 1 at 2.43 Å), 1 Te at 2.78 Å and 4 Ag (1 at 3.05, 1 at 3.06 and 2 at 3.09 Å) [ZrS₃Te tetrahedron]", "Te": "1 Zr at 2.78 Å, 2 Ag at 2.79 and 2.80 Å and 4 Rb (1 at 3.69, 2 at 3.70 and 1 at 3.71 Å)", "S1, S2 and S3": "1 Zr at 2.41 to 2.43 Å, 2 Ag at 2.56 to 2.63 Å and 4 Rb at 3.48 to 3.92 Å"}, "shortest_distances_of_other_pairs_Å": {"Rb–Zr": 3.95}, "lowest_mixture_of_other_formulas": [{"formula": "RbAg3Te2", "space_group": "C2/m", "share_of_atoms": 0.333, "formation_energy_eV_per_atom": -0.451, "structure_is_from": "the Materials Project"}, {"formula": "Rb2ZrS3", "space_group": "C2/c", "share_of_atoms": 0.333, "formation_energy_eV_per_atom": -1.735, "structure_is_from": "Alexandria"}, {"formula": "RbAgZrS3", "space_group": "P2_1/m", "share_of_atoms": 0.333, "formation_energy_eV_per_atom": -1.392, "structure_is_from": "Alexandria"}], "energy_above_that_mixture_meV_per_atom": 83}, "notes_on_the_results": {"notes": ["Through its 1 Te and 3 S, each Ag shares edges with 2 Zr, and corners with 4 Ag (Ag–S/Te–Ag 110 to 113°). Through its 1 Te and 3 S, Zr shares edges with 4 Ag. That count leaves out Rb.", "The formation energy is relative to bcc Rb, fcc Ag, ω-Zr (lower in r²SCAN+rVV10 than its usual form), trigonal Te and orthorhombic S₈.", "No moments survive from a start with parallel spins.", "The band gap is indirect, from the zone-boundary point k = (0.5, 0.5, 0.5) to Γ. The least direct gap lies at the zone-boundary point k = (0.5, 0, 0). Here k is in the reciprocal axes of the conventional cell."], "on_the_method": {"known_error": "On compounds with a large volume per atom in our tests, it missed measured formation enthalpies by 0.06 eV per atom and volumes by 1.7% on average. Its competing phases and elements may have used any of our builds. Put on one zero, their energies agreed within 0.13 meV per atom in nine of ten, but about one magnetic run in fifty ended in another state."}}, "run_times": {"relaxation_and_ground_state": ["The learned potential PET-MAD, first guess at the structure, which DFT may not use (9 atoms): 13 s on 4 vCPUs (Intel Xeon).", "r²SCAN+rVV10 single point, 2 runs (9 atoms): 15 s (24 k-points) and 27 s (36 k-points, spin-polarised) on 4 vCPUs (Intel Xeon).", "r²SCAN+rVV10 single point (9 atoms, 160 k-points): 14 s on 16 vCPUs (Intel Xeon).", "r²SCAN+rVV10 relaxation (9 atoms, 36 k-points, 6 steps): 19 s on 16 vCPUs (Intel Xeon).", "r²SCAN+rVV10 single point with band energies (9 atoms, 36 k-points, bands at 154 k-points): 17 s on 16 vCPUs (Intel Xeon).", "r²SCAN+rVV10 single point with band energies (9 atoms, 36 k-points, bands at 37 k-points): 26 s on 4 vCPUs (Intel Xeon).", "r²SCAN+rVV10+SOC single point with band energies (9 atoms, 24 k-points, bands at 10 k-points): 11 s on 16 vCPUs (Intel Xeon).", "Together these used 22 vCPU-minutes."]}}